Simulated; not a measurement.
{"formula": "Ba2NdSbO6", "space_group": "R-3", "property": "point defect", "of": {"defect": "O vacancy"}, "method": {"name": "r²SCAN supercell at one k-point, searched from several starting structures in PBEsol, corrected for its size, and set against HSE06's band edges", "program": "VASP 6.6.1, with our DFT code for the band edges and the permittivity, and pydefect 0.10.1 for the correction", "known_error": "Seven anion vacancies' levels were 0.6 eV from measured ones on average; formation energies were 0.5 eV off for Schottky and Frenkel pairs, nearly all in halides, and a like calculation of neutral oxygen vacancies was 0.8 eV off."}, "notes": ["Charges from +2 to 0 were calculated, in a supercell of 60 atoms whose images lie 10.5 Å apart. There, at one mean-value k-point, away from Γ, VASP relaxed seven defect structures with PBEsol, and then, with r²SCAN, the best at each charge that the defect held. A relaxation stops, often at its first step in the second functional, once it is predicted to gain under 4 meV more in the first or 8 meV in the second, and that gain is counted. One that runs out of steps may have up to 50 meV left. The size correction (after Kumagai and Oba) uses a static permittivity of 21 to 26 by axis.", "The remaining notes are on the crystal's structure and ground state.", "Nd is calculated as trivalent, with its 4f electrons held in the core, so their moment and levels are left out. Its PAW file is pslibrary's, regenerated with an added f projector that was set by agreement with VASP.", "The gap in r²SCAN is usually too narrow, but the 4f levels that are left out, above all Pr's and Tb's, can really lie inside a wide gap, and make the real one narrower still.", "The ground state's values with spin–orbit coupling are our DFT code's without it, plus the changes that VASP finds in r²SCAN, since our DFT code can't add it with our PAW files that hold 4f electrons in the core."], "caution": "Some of these results are doubtful; see the notes after them.", "structure": {"cell": {"a": 6.087, "c": 14.798}, "sites": [["Ba", "6c", 0, 0, 0.251], ["Nd", "3a", 0, 0, 0], ["Sb", "3b", 0, 0, 0.5], ["O", "18f", 0.0273, 0.4727, 0.2443]], "relaxed_in": "r²SCAN", "starting_structure": "a calculated one from the Materials Project"}, "values": {"host_band_gap_eV": 5.73, "stable_charges": [2, 0], "further_charges_may_be_stable": true, "transition_levels": [{"charges": "+2/0", "above_valence_band_eV": 2.88, "below_conduction_band_eV": 2.85}], "formation_energy_with_fermi_level_at_valence_band_top_eV": {"+2": -4.17, "+1": -1.27, "0": 1.58}, "formation_energy_with_fermi_level_in_mid_gap_eV": 1.56, "growth_for_these_energies": {"favours_the_defect": "most", "chemical_potentials_from_elements_at_0_K_eV": {"O": -3.25}, "in_equilibrium_with": ["solid BaO from the Materials Project", "solid BaNd₂O₄ from the Materials Project", "solid Ba₃Sb₄O from the Materials Project"]}, "opposite_growth": {"chemical_potentials_from_elements_at_0_K_eV": {"O": -1.1}, "in_equilibrium_with": ["O₂ gas at 1000 K and 1 bar"], "adds_to_formation_energy_eV": 2.16}, "capture_of_a_carrier": {"charge_before": 1, "captures": "electron", "zero_phonon_line_eV": 2.87, "relaxation_energy_eV": 1.26, "mean_phonon_energy_meV": 52, "huang_rhys_factor": 24.2, "classical_barrier_to_nonradiative_capture_eV": 0.51, "emission_peak_if_radiative_eV": 1.6, "emission_width_at_300_K_eV": 0.69}}, "ground_state": {"method": "r²SCAN", "program": "our DFT code", "energy_above_hull_meV_per_atom": 0, "magnetic_order_without_4f_moments": "none"}, "notes_on_the_results": {"notes": ["Aligned by the mean electrostatic potential, HSE06's valence-band top lies 0.78 eV below r²SCAN's, and its conduction-band bottom 0.20 eV above r²SCAN's, whose gap is 4.75 eV with the supercell's settings. These values leave out spin–orbit coupling, which hardly changes the ground state's gap. The 4f electrons of Nd are held in the core, so any band edge, level or trapping that they would bring is left out. Unless it is said below, a deep level stays put while those edges move, so its depth changes by that edge's shift.", "The level (+2/0) takes more than one electron at once, but there the charge +1 lies 0.02 eV higher, so near that a negative U isn't shown.", "At a charge of +2, its nearest Sb (at first 2.00 Å away) moves about 0.1 Å outwards, and its nearest Nd (at first 2.33 Å away) moves about 0.1 Å outwards. At a charge of 0, its nearest Sb (at first 2.00 Å away) moves about 0.2 Å inwards, and its nearest Nd (at first 2.33 Å away) moves about 0.05 Å outwards.", "At a charge of +1 the defect can capture an electron from the conduction-band bottom, which frees 2.87 eV. The atoms then move, by 3.4 amu^½ Å in mass-weighted distance, and give 1.26 eV to phonons, so the emission peaks at 1.60 eV. Of that relaxation, 0.39 eV is the correction for the cell's size, mostly for the ions' polarisation beyond it. The motion and its forces are only those within the cell. By the forces that set off that motion, the phonons' mean energy is 52 meV, and so the Huang–Rhys factor is 24. That makes the band 0.61 eV wide at half its height in the cold, and 0.69 eV at 300 K. The two states' parabolas cross 0.51 eV up, which is the classical barrier to capture without light. Any error in HSE06's gap passes into these energies. This capture is at the level (+1/0), 2.86 eV above the valence-band top and 2.87 eV below the conduction-band bottom. That isn't among the levels above, since the state at a charge of +1 misses being stable by 0.02 eV where it comes nearest. In that state, with one unpaired electron and 83% of the atoms' spin on one Sb and four O, its nearest Sb (at first 2.00 Å away) moves by under 0.05 Å on average, and its nearest Nd (at first 2.33 Å away) moves about 0.1 Å outwards. Stiff modes rule the phonons' mean energy, so the Huang–Rhys factor is a lower bound. The electron is taken from its band's edge, though by this method it first traps itself in this crystal, by 0.76 eV, which would lower the zero-phonon line by as much. In our tests in GaN, this method's emission peaks were 0.15 to 0.9 eV too low.", "No run was made at a negative charge, since the search stops where PBEsol shows no level of the defect's own for more electrons, so such a state isn't ruled out.", "O₂ is taken as no richer than at 1000 K and 1 bar, and all else is at 0 K. With the Fermi level less than 2.08 eV above the valence-band top its energy is below zero, so it would form until it had pushed the Fermi level back.", "HSE06 often makes so wide a gap too narrow, by a few tenths of an eV or, in the widest, by over 2 eV, so levels may lie further from one edge or both than is given, and one just inside the true gap may be missed. The edges' error also passes into the formation energies of charged states, and of those with a shallow or localised carrier."]}, "run_times": {"this_property": ["Our DFT code, r²SCAN single point (10 atoms, 4×4×4 k-mesh): 4 s on 4 vCPUs (AMD EPYC).", "Our DFT code, HSE06 single point with band energies (10 atoms, 3×3×3 k-mesh, bands at 1 k-point): 17 s on 16 vCPUs (Intel Xeon).", "Our DFT code, r²SCAN single point with band energies (10 atoms, 5×5×5 k-mesh, bands at 4 k-points): 8 s on 4 vCPUs (Intel Xeon).", "Our DFT code, r²SCAN DFPT Γ-point phonons, permittivity and Born charges with their ground state (10 atoms, 4×4×4 k-mesh, 4×4×4 k-mesh for the field's response in a reduced basis, 8×8×8 k-mesh for the sum of the electric susceptibility): 2.8 min on 16 vCPUs (AMD EPYC).", "pydefect, finite-size charge corrections, 7 runs: 2 to 3 s each on 4 vCPUs (AMD EPYC), summing to 15 s.", "Its runs, timed or not, include those on the perfect crystal, and any on an element, but not those behind its hull of competing phases."]}}